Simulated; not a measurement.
{"formula": "NiGaO3", "space_group": "P-1", "property": "a calculation that gave no result", "of": {"calculation": "magnetocrystalline anisotropy", "settings": {"functional": "r2SCAN", "self-consistent": false}}, "method": {"name": "magnetocrystalline anisotropy, for the crystal as relaxed in r²SCAN+U (U = 2.4 eV on Ni)", "program": "dft"}, "notes": ["The remaining notes are on the crystal's structure and ground state.", "In our tests on oxides, the gap in r²SCAN with a U missed measured ones by 0.5 eV on average, and was about as often too wide as too narrow.", "r²SCAN+U can choose the wrong magnetic order, or give one to a crystal that really has none."], "structure": {"cell": {"a": 4.871, "b": 4.927, "c": 5.187, "alpha": 62.45, "beta": 89.3, "gamma": 62.32}, "sites": [["Ni", "2i", 0.1546, 0.1928, 0.4626], ["Ga", "2i", 0.3578, 0.7831, 0.0734], ["O", "2i", 0.049, 0.0075, 0.2537], ["O", "2i", 0.2529, 0.2919, 0.7481], ["O", "2i", 0.4294, 0.3167, 0.2421]], "relaxed_in": "r²SCAN+U (U = 2.4 eV on Ni)", "starting_structure": "a calculated one from the Alexandria database"}, "ground_state": {"method": "r²SCAN+U", "program": "dft", "energy_above_hull_meV_per_atom": 113, "magnetic_order": "antiferromagnetic"}, "notes_on_the_results": {"notes": ["The anisotropy is not settled, since second variation couldn't be solved, and self-consistent runs alone aren't made for an order of so low a symmetry. The finest k-mesh has 90 points, with a smearing of 0.05 eV."]}, "run_times": {"this_calculation": ["r²SCAN single point with force-theorem magnetic anisotropy, stopped by an error (20 atoms, 90 k-points, spin-polarised): 35 s on 16 vCPUs (AMD EPYC).", "r²SCAN single point (20 atoms, 90 k-points, spin-polarised): 18 s on 16 vCPUs (AMD EPYC).", "pymatgen, Ewald sums of magnetic dipoles: 1 s on 4 vCPUs (Intel Xeon).", "Together these used 14 vCPU-minutes."]}}